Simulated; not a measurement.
{"reaction": "[InMe2(NH2)]2 → 2 InMe2(NH2)", "what": "Splitting the dimer of amidodimethylindium, in the gas", "ligands": {"Me": "methyl", "NH2": "amido"}, "about": "Each species is calculated as one uncharged molecule in vacuum, in its lowest form found, whatever its form in a real solid, liquid or vapour. Molecules are chosen to fill series, and some have never been made.", "series": ["Splitting the dimer of MMe2(NH2), in the gas", "Splitting the dimer of In(NH2)Z2, in the gas", "Splitting the dimer of InMe2Z, in the gas"], "method": {"program": "The DFT code, in Gaussian basis sets, with all electrons and scalar relativity (X2C).", "structures": "Shapes, conformers and spins were searched with the learned potential OrbMol-v2. The lowest few of each spin were then relaxed in PBE0-D3(BJ), which also gave the harmonic vibrations. That used x2c-TZVPPall on C and H, and the energies' basis on other atoms.", "energies": "Single points on those structures, each with a search for lower electronic states, in x2c-TZVPPall (quadruple zeta from K on) with added diffuse functions, and with no counterpoise correction. Open shells are unrestricted, and so is a singlet where that lowers it. Each species has the spin that is lowest in ωB97M-V, which is the main method. ωB97M(2) is a double hybrid.", "CCSD(T)": "On restricted Hartree–Fock orbitals, in x2c-TZVPPall, plus MP2's change on going to x2c-QZVPPall with added diffuse functions. Hf to Hg instead have cc-pwCVTZ-PP and cc-pwCVQZ-PP, with core potentials. The valence is correlated, with any shells just under it, and the rest is frozen. It isn't extrapolated to a complete basis.", "thermal_terms": "An ideal gas at 1 bar, of rigid rotors with PBE0-D3(BJ)'s unscaled harmonic vibrations. The entropy of modes under about 100 cm⁻¹ is damped by Grimme's formula. Only one conformer counts, so entropies and free energies of floppy molecules are rough. All the methods share these terms, and the spin–orbit shift.", "charges_and_bond_orders": "Intrinsic charges and spin populations come from the DFT code's own form of intrinsic atomic orbitals, and bond orders are Wiberg–Mayer indices in similar orbitals.", "spin_orbit_coupling": "Its shift is that of self-consistent two-component PBE0, in a triple-zeta basis with spin–orbit core potentials on heavy atoms. A light degenerate radical has its first-order lowering instead, and a free F, Cl or Br atom has its hydride's shift plus that lowering (an atom's from the DFT code's built-in PBE atom)."}, "check_against_measurements": "This reaction counts as unchecked, as the check had too few cases like it. On 20 measured enthalpies of splitting dimers (halides of Li, Na, K, Al, Ga, In, Sn and Fe, and Al2Me6), ωB97M-V is off by a mean of 5 kJ/mol (3.1%), and passes the marks that were set beforehand.", "check_of_the_search": "Of 139 random reactions that were searched again, with 2.5 times the effort and other random starts, 0 of 263 species and 2 of 32 saddles came out over 4 kJ/mol lower. The largest fall in a barrier was 41 kJ/mol (13%). The reaction enthalpies moved by a mean of 0.1 kJ/mol (0.04%). That leaves out 1 whose repeat hadn't ended.", "products_less_reactants": {"enthalpy_at_298_K_kJ_per_mol": {"ωB97M-V": 204.5, "PBE0-D3(BJ)": 202.5, "r²SCAN-D4": 206.4, "ωB97M(2)": 208.6, "CCSD(T)": 209.9}, "agreement": "The 5 values agree on its sign. They span 7 kJ/mol, or 4% of ωB97M-V's.", "its_parts_kJ_per_mol": {"ωB97M-V electronic energy": 213.5, "spin–orbit shift": -0.3, "PBE0-D3(BJ) zero-point energy": -13.0, "heating to 298 K": 4.2}, "PBE0-D3(BJ)_entropy_at_298_K_J_per_mol_K": 222, "ωB97M-V_Gibbs_energy_at_1_bar_kJ_per_mol": {"298 K": 138, "500 K": 93, "700 K": 48}, "D3(BJ)_dispersion's_part_of_PBE0's_value_kJ_per_mol": 19.3}, "ceilings_on_the_rate": {"method": "A rough ceiling, as no path was searched: the equilibrium constant, times the rate at which the two products would rejoin if every collision of hard spheres 5 Å across did so, and at most kT/h. A barrier to rejoining, a change of spin or the need to line up makes the real rate lower, perhaps by powers of ten. It's the forward rate alone, in the high-pressure limit, so a small molecule at a reactor's pressure can be far slower, and a surface far faster. The rates aren't checked against measurements, and an error of 10 kJ/mol changes one 8-fold at 300 °C. The methods share their entropies, whose error can be tenfold too, and isn't in the spread.", "200 °C": {"log10_of_the_rate_per_s": {"ωB97M-V": -1.6, "PBE0-D3(BJ)": -1.4, "r²SCAN-D4": -1.8, "ωB97M(2)": -2.0, "CCSD(T)": -2.2}, "spread_across_methods_in_powers_of_ten": 0.8, "in_ωB97M-V": {"set_by": "the products' parting", "ΔH_kJ_per_mol": 204, "log10_of_the_prefactor_of_exp(−ΔH/RT)_per_s": 20.9}}, "300 °C": {"log10_of_the_rate_per_s": {"ωB97M-V": 2.3, "PBE0-D3(BJ)": 2.5, "r²SCAN-D4": 2.2, "ωB97M(2)": 2.0, "CCSD(T)": 1.8}, "spread_across_methods_in_powers_of_ten": 0.7, "in_ωB97M-V": {"set_by": "the products' parting", "ΔH_kJ_per_mol": 203, "log10_of_the_prefactor_of_exp(−ΔH/RT)_per_s": 20.8}}, "400 °C": {"log10_of_the_rate_per_s": {"ωB97M-V": 5.1, "PBE0-D3(BJ)": 5.2, "r²SCAN-D4": 4.9, "ωB97M(2)": 4.8, "CCSD(T)": 4.7}, "spread_across_methods_in_powers_of_ten": 0.6, "in_ωB97M-V": {"set_by": "the products' parting", "ΔH_kJ_per_mol": 201, "log10_of_the_prefactor_of_exp(−ΔH/RT)_per_s": 20.7}}}, "species": [{"species": "[InMe2(NH2)]2", "name": "amidodimethylindium dimer", "formula": "C4H16In2N2", "spin": "singlet", "starts_relaxed": {"by the learned potential": 64, "by DFT, until clearly higher": 3}, "in_PBE0-D3(BJ)": {"bonds_to_the_centre": [{"ligand": "Me", "count": 4, "distances_Å": {"In–C": 2.158}, "bond_order": 0.84, "relaxed_force_constant_N_per_m": 190, "ligand's_intrinsic_charge_e": -0.34}, {"ligand": "NH2", "count": 2, "binds": "bridging", "distances_Å": {"In–N": [2.23, 2.23]}, "sum_of_those_bonds'_orders": 1.03, "ligand's_intrinsic_charge_e": -0.32}], "angles_degrees": {"C–In–C": [133], "C–In–N": [106, 108], "N–In–N": [84]}, "distance_between_the_centres_Å": 3.321, "bond_order_between_the_centres": 0.04, "centre's_charge_e": {"intrinsic": 0.99, "Bader": 1.39}, "dipole_moment_D": 0.2, "highest_filled_level_eV": -6.9, "orbital_gap_eV": 6.27, "zero_point_energy_kJ_per_mol": 512.6, "entropy_at_298_K_J_per_mol_K": 538, "strongest_harmonic_infrared_bands_[cm⁻¹,km/mol]": [[404, 132], [544, 92], [716, 173], [762, 268], [3141, 106]], "atoms_Å": "In 0.000 0.000 0.000; C -0.023 1.860 -1.092; H 0.771 1.884 -1.840; H -0.979 1.984 -1.603; H 0.120 2.708 -0.421; C 1.498 -0.990 1.197; H 2.405 -1.175 0.621; H 1.767 -0.389 2.067; H 1.114 -1.949 1.549; N -0.915 -1.571 -1.291; H -0.353 -2.410 -1.364; H -1.092 -1.268 -2.241; In -2.763 -1.841 -0.072; C -2.465 -3.633 1.092; H -3.208 -3.718 1.886; H -1.474 -3.615 1.550; H -2.536 -4.524 0.467; C -4.429 -1.075 -1.207; H -5.302 -0.931 -0.569; H -4.704 -1.761 -2.008; H -4.168 -0.113 -1.653; N -1.917 -0.162 1.127; H -1.791 -0.388 2.106; H -2.478 0.681 1.103"}}, {"species": "InMe2(NH2)", "name": "amidodimethylindium", "formula": "C2H8InN", "spin": "singlet", "starts_relaxed": {"by the learned potential": 24, "by DFT, until clearly higher": 1}, "in_PBE0-D3(BJ)": {"bonds_to_the_centre": [{"ligand": "Me", "count": 2, "distances_Å": {"In–C": 2.149}, "bond_order": 0.86, "relaxed_force_constant_N_per_m": 194, "ligand's_intrinsic_charge_e": -0.32}, {"ligand": "NH2", "count": 1, "distances_Å": {"In–N": 2.024}, "bond_order": 0.97, "relaxed_force_constant_N_per_m": 280, "ligand's_intrinsic_charge_e": -0.4}], "angles_degrees": {"C–In–C": [133], "C–In–N": [114]}, "centre's_charge_e": {"intrinsic": 1.03, "Bader": 1.35}, "dipole_moment_D": 0.43, "highest_filled_level_eV": -6.58, "orbital_gap_eV": 6.01, "zero_point_energy_kJ_per_mol": 249.8, "entropy_at_298_K_J_per_mol_K": 380, "strongest_harmonic_infrared_bands_[cm⁻¹,km/mol]": [[166, 47], [526, 40], [592, 93], [725, 54], [739, 47]], "atoms_Å": "In 0.000 0.000 0.000; C -0.190 -1.959 -0.862; H -1.208 -2.338 -0.782; H 0.094 -1.927 -1.915; H 0.481 -2.651 -0.351; C -1.341 1.213 1.161; H -1.426 2.202 0.711; H -0.945 1.332 2.171; H -2.332 0.767 1.225; N 1.791 0.876 -0.352; H 2.546 0.448 -0.861; H 2.064 1.782 -0.010"}}], "notes_on_the_results": {"remarks": ["The dimer is bridged by 2 NH2."]}, "run_times": ["search over shapes, conformers and spins, with the learned potential OrbMol-v2, 2 runs (12 to 24 atoms): 36 to 315 s each on 4 vCPUs (AMD EPYC).", "PBE0-D3(BJ) relaxations and vibrations, in the DFT code (24 atoms): 344 s on 16 vCPUs (AMD EPYC).", "single points in four functionals, with PBE0's charges and bond orders, in the DFT code (24 atoms): 105 s on 16 vCPUs (AMD EPYC).", "PBE0-D3(BJ) relaxations and vibrations, in the DFT code (12 atoms): 56 s on 4 vCPUs (AMD EPYC).", "single points in four functionals, with PBE0's charges and bond orders, in the DFT code (12 atoms): 79 s on 4 vCPUs (AMD EPYC).", "PBE0 single points without and with spin–orbit coupling, in the DFT code (24 atoms): 29 s on 8 vCPUs (AMD EPYC).", "CCSD(T) in a triple-zeta basis, and MP2 in a quadruple-zeta one, in the DFT code (24 atoms): 24 s on one H200.", "PBE0 single points without and with spin–orbit coupling, in the DFT code (12 atoms): 7 s on 4 vCPUs (AMD EPYC).", "CCSD(T) in a triple-zeta basis, and MP2 in a quadruple-zeta one, in the DFT code (12 atoms): 18 s on 16 vCPUs (AMD EPYC)."]}